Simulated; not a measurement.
{"formula": "La2Ru", "space_group": "P4_2/mnm", "property": "electric field gradients and quadrupole couplings", "method": {"name": "r²SCAN", "program": "dft", "known_error": "In our tests on 74 crystals, 83 quadrupole couplings of various elements lay typically 10% from the measured ones, and within 25% four times in five, though small ones can be far off."}, "notes": ["The gradients are for atoms at rest. Vzz is the tensor's principal value of largest size. A coupling is the size of eQVzz/h, for the isotope's tabulated quadrupole moment Q (Stone, IAEA, INDC(NDS)-0833, 2021)."], "caution": "Some of these results are doubtful; see the notes after them.", "values": {"sites": {"La": {"Vzz_1e21_V_per_m2": -2.09, "asymmetry": 0.35, "Vzz_axis": "along c", "isotope": "139La", "quadrupole_coupling_size_MHz": 10.4, "highest_NQR_line_MHz": 2.2}, "Ru": {"Vzz_1e21_V_per_m2": -2.16, "asymmetry": 0.51, "isotope": "101Ru", "quadrupole_coupling_size_MHz": 24.0, "highest_NQR_line_MHz": 6.88}}}, "structure": {"cell": {"a": 6.719, "c": 4.264}, "sites": [["La", "4f", 0.3017, 0.3017, 0], ["Ru", "2a", 0, 0, 0]], "relaxed_in": "r²SCAN", "starting_structure": "a calculated one from the Alexandria database"}, "ground_state": {"method": "r²SCAN", "program": "dft", "energy_above_hull_meV_per_atom": 36, "magnetic_order": "none"}, "notes_on_the_results": {"notes": ["At Ru, a coarser mesh of k-points may change the gradient by up to a quarter, or by 0.04 × 10²¹ V/m² where it is small.", "The remaining notes are on the crystal's structure and ground state.", "The crystal's relaxation began in space group Pnnm with 6 atoms in the primitive cell, and ended within 0.03 Å of the higher symmetry of space group P4_2/mnm.", "The crystal lies 36 meV per atom above another structure of this formula, one from OQMD in space group Pnma."]}, "run_times": {"this_property": ["r²SCAN single point with electric field gradients (6 atoms, 2,016 k-points): 13 s on 16 vCPUs (AMD EPYC).", "r²SCAN single point with electric field gradients (6 atoms, 980 k-points): 37 s on 4 vCPUs (Intel Xeon).", "Together these used 5.9 vCPU-minutes."]}}